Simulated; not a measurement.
{"formula": "Ba2Rh2In", "space_group": "C2/c", "property": "electric field gradients and quadrupole couplings", "method": {"name": "r²SCAN", "program": "dft", "known_error": "In our tests on 74 crystals, 83 quadrupole couplings of various elements lay typically 10% from the measured ones, and within 25% four times in five, though small ones can be far off."}, "notes": ["The gradients are for atoms at rest. Vzz is the tensor's principal value of largest size. A coupling is the size of eQVzz/h, for the isotope's tabulated quadrupole moment Q (Stone, IAEA, INDC(NDS)-0833, 2021).", "Spin–orbit coupling is left out, which can move the gradients at and beside In. In our tests it moved some heavy elements' by next to nothing, and Bi's in Bi₂Se₃ by over half."], "caution": "Some of these results are doubtful; see the notes after them.", "structure": {"cell": {"a": 10.659, "b": 6.336, "c": 8.201, "beta": 103.44}, "sites": [["Ba", "8f", 0.1472, 0.1342, 0.1448], ["Rh", "8f", 0.1421, 0.3488, 0.5099], ["In", "4e", 0, 0.592, 0.25]], "relaxed_in": "r²SCAN", "starting_structure": "a calculated one, made by putting other elements into a structure from the Materials Project or the Crystallography Open Database and relaxing it with the learned potential PET-OMat"}, "values": {"sites": {"Ba": {"Vzz_1e21_V_per_m2": -11.5, "asymmetry": 0.96, "isotope": "137Ba", "quadrupole_coupling_size_MHz": 65.8, "highest_NQR_line_MHz": 37.6}, "Rh": {"Vzz_1e21_V_per_m2": -4.14, "asymmetry": 0.5}, "In": {"Vzz_1e21_V_per_m2": -10.3, "asymmetry": 0.68, "Vzz_axis": "at 27° to its shortest bond (to Rh)", "isotope": "115In", "quadrupole_coupling_size_MHz": 192, "highest_NQR_line_MHz": 30.8}}}, "ground_state": {"method": "r²SCAN", "program": "dft", "energy_above_hull_meV_per_atom": 0, "magnetic_order": "none"}, "notes_on_the_results": {"notes": ["By Löwdin's projections, In's p orbital along the axis of Vzz holds 0.71 electrons, and the two across it 0.63 each on average. These counts move charge from anions to cations, so they compare only between sites with like neighbours, and to about 0.03 electron. In our tests an imbalance of under 0.2 electron followed the gradient poorly.", "At Ba and Rh, a coarser mesh of k-points may change the gradient by up to a quarter, or by 0.04 × 10²¹ V/m² where it is small.", "Where the asymmetry is near 1, Vzz's sign and axis say little."]}, "run_times": {"this_property": ["r²SCAN single point with electric field gradients, 2 runs (10 atoms): 20 s (702 k-points) and 38 s (1,521 k-points) on 16 vCPUs (AMD EPYC).", "r²SCAN single point (10 atoms, 320 k-points): 18 s on 16 vCPUs (AMD EPYC).", "Together these used 20 vCPU-minutes."]}}